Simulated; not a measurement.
{"formula": "TlBa2PaO6", "space_group": "C2/m", "property": "relaxed structure and formation energy", "method": {"name": "r²SCAN", "program": "dft", "known_error": "On compounds of Pa to Cm in our tests, with or without rVV10, it missed over 50 measured formation enthalpies by 0.07 to 0.08 eV per atom and 147 volumes by 2.2% on average. Its competing phases and elements may have used any of our builds. Put on one zero, their energies agreed within 0.13 meV per atom in nine of ten, but about one magnetic run in fifty ended in another state."}, "notes": ["A learned potential took the relaxation's first steps, and DFT finished it. No distortion of lower symmetry was looked for, except any that an order of spins or orbitals brings, so the crystal may be unstable against one.", "The values with spin–orbit coupling rest on a further run, with no atom moved. All the others leave it out. With Pa to Cm we haven't tested the coupling's effect on the formation energy against measurement, and it can differ much between functionals and between programs.", "The hull is built from a list of measured and predicted phases of these elements, in the same method. Most of those were relaxed by a learned potential and then loosely by DFT, which in a few left the potential's cell as it was.", "In our tests the cohesive energies of Th to Cm missed by up to 1 eV per atom.", "Without spin–orbit coupling, which lowers free atoms of Tl, Pb, Bi and Po, the cohesive energy is too high.", "A label such as O1 counts that element's sites, in the structure's order.", "Our list of phases has no other structure of this formula, so none was compared.", "Few compounds of Pa have been made, so a missing competing phase is likelier than usual.", "Protactinium has no stable isotope, so this crystal is radioactive.", "Where empty 5f levels set the gap, that in r²SCAN can be far narrower than a hybrid functional's, and we haven't tested it against measurement.", "With spin–orbit coupling a gap in r²SCAN is usually too narrow, so it needn't be nearer the real one than the gap without."], "structure": {"cell": {"a": 10.681, "b": 6.156, "c": 6.221, "beta": 125.5}, "sites": [["Tl", "2a", 0, 0, 0], ["Ba", "4i", 0.251, 0, 0.7583], ["Pa", "2d", 0, 0.5, 0.5], ["O", "4i", 0.2567, 0, 0.331], ["O", "8j", 0.0407, 0.2554, 0.7845]], "relaxed_in": "r²SCAN", "before_relaxation": {"source": "a calculated one from the Alexandria database", "space_group": "C2/m", "cell": {"a": 10.8, "b": 6.216, "c": 6.28, "beta": 125.42}, "sites": [["Tl", "2a", 0, 0, 0], ["Ba", "4i", 0.2511, 0, 0.7595], ["Pa", "2d", 0, 0.5, 0.5], ["O", "4i", 0.2588, 0, 0.3335], ["O", "8j", 0.0414, 0.2565, 0.7841]]}}, "values": {"formation_energy_eV_per_atom": -2.867, "energy_above_hull_meV_per_atom": 0, "cohesive_energy_eV_per_atom": 5.83, "band_gap_eV": 2.94, "gap_is_direct": false, "least_direct_gap_eV": 3.07, "density_g_per_cm3": 8.04, "volume_Å3_per_atom": 16.65, "magnetic_order": "none", "formation_energy_with_spin_orbit_eV_per_atom": -2.869, "band_gap_with_spin_orbit_eV": 2.71, "least_direct_gap_with_spin_orbit_eV": 2.87, "dimensions_of_bonding": 3, "is_polar": false, "nearest_neighbours_Å": {"Pa–O": 2.16, "Tl–O": 2.27, "Ba–O": 2.69}, "neighbours": {"Tl": "6 O (4 at 2.27 and 2 at 2.28 Å) [TlO₆ octahedron]", "Ba": "11 O at 2.69 to 3.37 Å [1 more O at 3.53 Å]", "Pa": "6 O (2 at 2.16 and 4 at 2.17 Å) [PaO₆ octahedron]", "O1": "1 Pa at 2.16 Å, 1 Tl at 2.28 Å and 3 Ba (1 at 2.69 and 2 at 3.12 Å)", "O2": "1 Pa at 2.17 Å, 1 Tl at 2.27 Å and 4 Ba (2 at 2.82, 1 at 3.36 and 1 at 3.37 Å)"}, "shortest_distances_of_other_pairs_Å": {"Ba–Pa": 3.76, "Tl–Ba": 3.76}, "lowest_mixture_of_other_formulas": [{"formula": "Ba4Pa2O9", "space_group": "P2_1/c", "share_of_atoms": 0.375, "formation_energy_eV_per_atom": -3.489, "structure_is_by_analogy": true}, {"formula": "Tl2BaO4", "space_group": "Pnma", "share_of_atoms": 0.35, "formation_energy_eV_per_atom": -1.443, "structure_is_from": "the Materials Project"}, {"formula": "Ba2Pa2O7", "space_group": "Imma", "share_of_atoms": 0.275, "formation_energy_eV_per_atom": -3.695, "structure_is_by_analogy": true}], "energy_above_that_mixture_meV_per_atom": -38}, "notes_on_the_results": {"notes": ["Through its 6 O, Tl shares faces with 6 Ba, edges with 2 Ba, and corners with 6 Pa. Through its 11 O, Ba shares faces with 3 Tl, 4 Ba and 3 Pa, edges with 1 Tl, 2 Ba and 1 Pa, and corners with 10 Ba. Through its 6 O, Pa shares faces with 6 Ba, edges with 2 Ba, and corners with 6 Tl.", "The formation energy is relative to hcp Tl, bcc Ba, tetragonal Pa and O₂ molecules.", "The relaxed crystal is itself among the listed phases, one from Alexandria.", "No moments survive from a start with parallel spins.", "The band gap is indirect, from the zone-boundary point k = (0.5, 0.5, 0) to the zone-boundary point k = (1, 0, 0). The least direct gap lies at a point near k = (0, 0.55, 0). Here k is in the reciprocal axes of the conventional cell."]}, "run_times": {"relaxation_and_ground_state": ["The learned potential PET-MAD, first guess at the structure, which DFT may not use (10 atoms): 12 s on 4 vCPUs (AMD EPYC).", "r²SCAN single point, 3 runs (10 atoms): from 11 s (48 k-points) to 24 s (6×6×6 k-mesh) on 4 vCPUs (Intel Xeon), summing to 56 s.", "r²SCAN relaxation (10 atoms, 60 k-points, 5 steps): 18 s on 4 vCPUs (Intel Xeon).", "r²SCAN single point with band energies, 3 runs (10 atoms, 60 k-points): from 13 s (bands at 15 k-points) to 25 s (bands at 116 k-points) on 4 vCPUs (Intel Xeon), summing to 57 s.", "r²SCAN+SOC single point with band energies, 2 runs (10 atoms, 48 k-points): 5 s (bands at 11 k-points) and 25 s (with a search for the band edges over many further k-points) on 16 vCPUs.", "Together these used 18 vCPU-minutes."]}}